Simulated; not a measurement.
{"formula": "Sc3Pd2Cu", "space_group": "P-3m1", "property": "orbital make-up of the electronic states", "method": {"name": "r²SCAN, with Löwdin's projections of the states", "program": "our DFT code", "known_error": "In our tests on 61 crystals, our DFT code and VASP agreed within 0.05 eV on a centre and 1 point on a share nine times in ten, but another choice of orbitals often changes a share by 10 to 60% of itself, and typically moves a centre by 0.1 eV, or by 0.3 for an early metal's d and 0.7 for a metal's p."}, "notes": ["Our DFT code projects the states on free atoms' orbitals, made orthogonal by Löwdin's method, and our own script averages over energy, so counts and shares are approximate.", "A shell's centre is the mean energy of the middle 80% of its filled states, over all its element's atoms, and its marks are the means around their 10% and 90% points. Its count includes its share of the bonds, so a formally empty shell has one too.", "Energies are from the Fermi level, and states are counted down to −12 eV, or −17 for Sc 3d. A shell may have gaps between its marks, so its centre is a mean and needn't be a level. Weight in a distant band can pull a mark far out, and the centre too.", "Densities of states are of both spins, and are converged to about 5%, except beside narrow peaks and in dips. Those at the Fermi level are averaged over about 0.1 eV, so beside a steep edge they take in its tail.", "The rest of the states lies in shells that aren't named, such as most elements' outer s, or in no orbital, as between the atoms. Most metals' empty p shells aren't projected on, so their neighbours' counts and shares take in part of that weight.", "The d shell of Sc is wide enough to take in part of the neighbours' states, so its weight in the filled states and at the Fermi level can be too high."], "structure": {"cell": {"a": 4.633, "c": 11.362}, "sites": [["Sc", "2c", 0, 0, 0.2481], ["Sc", "2d", "1/3", "2/3", 0.0832], ["Sc", "2d", "1/3", "2/3", 0.5854], ["Pd", "1a", 0, 0, 0], ["Pd", "1b", 0, 0, 0.5], ["Pd", "2d", "1/3", "2/3", 0.3332], ["Cu", "2d", "1/3", "2/3", 0.8356]], "relaxed_in": "r²SCAN", "starting_structure": "a calculated one from the Alexandria database"}, "values": {"filled_shells": {"Sc 3d": {"electrons_per_atom": 1.8, "centre_eV": -2.24, "lower_mark_eV": -4.4, "upper_mark_eV": -0.3}, "Pd 4d": {"electrons_per_atom": 9.3, "centre_eV": -3.75, "lower_mark_eV": -4.5, "upper_mark_eV": -2.7}, "Cu 3d": {"electrons_per_atom": 9.7, "centre_eV": -3.29, "lower_mark_eV": -4.0, "upper_mark_eV": -2.7}}, "states_at_the_fermi_level_per_eV_per_atom": 0.67, "mean_states_per_eV_per_atom_in_ranges_from_the_fermi_level": {"−1.5 to 0 eV": 0.51, "−0.3 to 0 eV": 0.64, "0 to 0.3 eV": 0.66, "0 to 1.5 eV": 1.06}, "shares_at_the_fermi_level_percent": {"Sc 3d": 55, "Pd 4d": 10, "Cu 3d": 3, "the rest": 32}, "states_at_the_fermi_level_per_eV_per_atom_of_its_element": {"Sc 3d": 0.75, "Pd 4d": 0.19, "Cu 3d": 0.12}}, "ground_state": {"method": "r²SCAN", "program": "our DFT code", "energy_above_hull_meV_per_atom": 2, "magnetic_order": "none"}, "notes_on_the_results": {"notes": ["Within 1.5 eV of the Fermi level the density of states, per eV and atom and averaged over about 0.1 eV, is highest (1.87) at +1.00 eV. It stays above half of that from +0.58 to +1.18 eV. Within 1.5 eV of the Fermi level it is lowest (0.39) at −1.20 eV."]}, "run_times": {"this_property": ["Our DFT code, r²SCAN single point with density of states (12 atoms, 243 k-points, 1,536-point k-mesh for the density of states): 37 s on 16 vCPUs (Intel Xeon)."]}}